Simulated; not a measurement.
{"formula": "Sr3PdSn3Bi2", "space_group": "P-62m", "property": "plasma frequency and Fermi velocity", "method": {"name": "r²SCAN+rVV10", "program": "The DFT code and BoltzTraP2 26.3.1", "known_error": "In our tests on 28 metals, its plasma frequencies missed the measured ones by 13% in the median and were mostly too high, most of all in the magnets Fe and FeSn, at 1.7 and 2.6 times the measured."}, "notes": ["BoltzTraP2 interpolated the bands from 176 irreducible k-points. The sums over the Fermi surface are at 300 K, without spin–orbit coupling. The plasma frequency is Drude's, unscreened. All electrons are taken to have one mean free path λ, which isn't calculated. Correlations that make electrons heavier are left out."], "structure": {"cell": {"a": 8.22, "c": 4.571}, "sites": [["Sr", "3f", 0.3907, 0, 0], ["Pd", "1a", 0, 0, 0], ["Sn", "3g", 0.7805, 0, 0.5], ["Bi", "2d", "1/3", "2/3", 0.5]], "relaxed_in": "r²SCAN+rVV10", "starting_structure": "a calculated one from the Alexandria database"}, "values": {"plasma_frequency_eV": 3.94, "rms_fermi_velocity_1e5_m_per_s": 6.15, "resistivity_times_mean_free_path_1e-16_ohm_m2": 21.1, "lowest_plasma_frequency_eV": 3.58, "highest_plasma_frequency_eV": 4.11, "resistivity_times_mean_free_path_along_best_axis_1e-16_ohm_m2": 19.5, "resistivity_times_mean_free_path_along_worst_axis_1e-16_ohm_m2": 25.0}, "ground_state": {"method": "r²SCAN+rVV10", "program": "dft", "energy_above_hull_meV_per_atom": 63, "magnetic_order": "none"}, "notes_on_the_results": {"notes": ["The plasma frequency is 4.11 eV in the ab plane and 3.58 along c, with a root mean square of 3.94. On their own k-mesh, these sums have 0.47 states per eV and atom at the Fermi level.", "The resistivity times λ is 19.5 × 10⁻¹⁶ Ω m² in the ab plane and 25.0 along c, with a harmonic mean of 21.1."]}, "run_times": {"this_property": ["r²SCAN+rVV10 single point with band energies, 5 runs (9 atoms, 225 k-points): from 12 s (bands at 42 k-points) to 27 s (bands at 320 k-points) on 16 vCPUs (AMD EPYC), summing to 94 s.", "BoltzTraP2, band interpolation and Boltzmann transport, 3 runs (9 atoms, 6 bands): from 6 s (176 irreducible k-points) to 8 s (80 irreducible k-points) on 4 vCPUs (AMD EPYC), summing to 21 s.", "Together these used 26 vCPU-minutes."]}}